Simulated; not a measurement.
{"formula": "CaMnCoSi2", "space_group": "I-4m2", "property": "orbital make-up of the electronic states", "method": {"name": "r²SCAN, with Löwdin's projections of the states", "program": "our DFT code", "known_error": "In our tests on 61 crystals, our DFT code and VASP agreed within 0.05 eV on a centre and 1 point on a share nine times in ten, but another choice of orbitals often changes a share by 10 to 60% of itself, and typically moves a centre by 0.1 eV, or by 0.3 for an early metal's d and 0.7 for a metal's p."}, "notes": ["Our DFT code projects the states on free atoms' orbitals, made orthogonal by Löwdin's method, and our own script averages over energy, so counts and shares are approximate.", "A shell's centre is the mean energy of the middle 80% of its filled states, over all its element's atoms, and its marks are the means around their 10% and 90% points. Its count includes its share of the bonds, so a formally empty shell has one too.", "Energies are from the Fermi level, and states are counted down to −12 eV, or −17 for Si 3p. A shell may have gaps between its marks, so its centre is a mean and needn't be a level. Weight in a distant band can pull a mark far out, and the centre too.", "Densities of states are of both spins, and are converged to about 5%, except beside narrow peaks and in dips. Those at the Fermi level are averaged over about 0.1 eV, so beside a steep edge they take in its tail.", "The rest of the states lies in shells that aren't named, such as most elements' outer s, or in no orbital, as between the atoms. Most metals' empty p shells aren't projected on, so their neighbours' counts and shares take in part of that weight.", "The empty d shell of Ca is projected on for the shares, and not for the counts.", "The d shell of Ca is wide enough to take in part of the neighbours' states, so its weight at the Fermi level can be too high.", "The remaining notes are on the crystal's structure and ground state.", "r²SCAN puts the magnetic metals Cr, Fe and Co too low in energy beside many of their compounds, so one that has been made can seem unstable, most of all where that element is among its competing phases.", "r²SCAN can give a metal moments that are too large, or that the real one lacks, and can choose the wrong order."], "values": {"filled_shells": {"Mn 3d": {"electrons_per_atom": 5.8, "centre_eV": -2.82, "lower_mark_eV": -4.5, "upper_mark_eV": -1.0}, "Co 3d": {"electrons_per_atom": 8.0, "centre_eV": -1.88, "lower_mark_eV": -3.5, "upper_mark_eV": -0.8}, "Si 3p": {"electrons_per_atom": 3.4, "centre_eV": -3.19, "lower_mark_eV": -5.8, "upper_mark_eV": -1.1}}, "states_at_the_fermi_level_per_eV_per_atom": 0.32, "mean_states_per_eV_per_atom_in_ranges_from_the_fermi_level": {"−1.5 to 0 eV": 0.75, "−0.3 to 0 eV": 0.32, "0 to 0.3 eV": 0.37, "0 to 1.5 eV": 0.63}, "shares_at_the_fermi_level_percent": {"Co 3d": 35, "Mn 3d": 22, "Si 3p": 21, "Ca 3d": 11, "the rest": 11}, "states_at_the_fermi_level_per_eV_per_atom_of_its_element": {"Ca 3d": 0.17, "Mn 3d": 0.36, "Co 3d": 0.56, "Si 3p": 0.16}}, "structure": {"cell": {"a": 3.949, "c": 10.146}, "sites": [["Ca", "2a", 0, 0, 0], ["Mn", "2c", 0, 0.5, 0.25], ["Co", "2d", 0, 0.5, 0.75], ["Si", "4e", 0, 0, 0.3757]], "relaxed_in": "r²SCAN", "starting_structure": "a calculated one from the Alexandria database"}, "ground_state": {"method": "r²SCAN", "program": "our DFT code", "energy_above_hull_meV_per_atom": 45, "magnetic_order": "ferrimagnetic"}, "notes_on_the_results": {"notes": ["Within 1.5 eV of the Fermi level the density of states, per eV and atom and averaged over about 0.1 eV, is highest (1.33) at −1.10 eV. Within 1.5 eV of the Fermi level it is lowest (0.31) at −0.10 eV."]}, "run_times": {"this_property": ["Our DFT code, r²SCAN single point with density of states, 2 runs (5 atoms, 10×10×10 k-mesh, 18×18×18 k-mesh for the density of states, spin-polarised): 35 to 36 s each on 16 vCPUs (AMD EPYC).", "Of these, the runs added for the analysis of the shells (methods run: r²SCAN) used 9.6 vCPU-minutes.", "Of these, the runs added for the analysis of the Fermi level (methods run: r²SCAN) used 9.3 vCPU-minutes.", "A calculation may also rest on runs that weren't added for it."]}}